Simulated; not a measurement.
{"formula": "CaTiSi2O7", "space_group": "C2", "property": "band gap", "method": {"name": "HSE06, without phonons or spin–orbit coupling, but for the values that name the coupling", "program": "dft"}, "values": {"band_gap_eV": 4.87, "gap_type": "direct", "valence_top_at": "Γ", "conduction_bottom_at": "Γ", "least_direct_gap_eV": 4.87, "band_gap_with_spin_orbit_eV": 4.87}, "structure": {"cell": {"a": 6.72, "b": 8.293, "c": 4.595, "beta": 100.71}, "sites": [["Ca", "2a", 0, 0, 0], ["Ti", "2a", 0, 0.602, 0], ["Si", "4c", 0.2143, 0.2764, 0.4229], ["O", "2b", 0, 0.2046, 0.5], ["O", "4c", 0.1246, 0.7859, 0.2725], ["O", "4c", 0.1714, 0.4449, 0.2384], ["O", "4c", 0.2207, 0.6378, 0.7932]], "relaxed_in": "r²SCAN", "starting_structure": "a calculated one from the Alexandria database"}, "ground_state": {"method": "r²SCAN", "program": "dft", "energy_above_hull_meV_per_atom": 29, "band_gap_eV": 3.52, "magnetic_order": "none"}, "notes_on_the_results": {"notes": ["Spin–orbit coupling doesn't change the gap in r²SCAN on this structure, and so is taken not to change HSE06's."], "on_the_method": {"known_error": "In our tests on 35 oxides of early transition metals to which it gave over 4 eV, HSE06's gap was always wider than the measured one, mostly an edge of absorption, by 1.0 eV on average."}}, "run_times": {"this_property": ["HSE06 single point with band energies (11 atoms, 48 k-points, bands at 5 k-points): 18 s on 16 vCPUs (AMD EPYC).", "r²SCAN+SOC single point with band energies (11 atoms, 75 k-points, with a search for the band edges over many further k-points): 21 s on 16 vCPUs (AMD EPYC).", "Together these used 10 vCPU-minutes.", "Of these, the runs added for a study of the band edges with spin–orbit coupling (methods run: r²SCAN+SOC) used 5.6 vCPU-minutes.", "A calculation may also rest on runs that weren't added for it."]}}